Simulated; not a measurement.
{"molecule": "AlH2(nPr)", "what": "The cross section and rate for the ionisation of dihydrido(propyl)aluminium by electrons, with its polarisability, in the gas", "formula": "C3H9Al", "ligands": {"nPr": "propyl"}, "about": "Each species is calculated as one molecule in vacuum, in its lowest form found. Molecules are chosen to fill series, and some have never been made.", "series": ["The ions of Al(nPr)X2, in the gas", "The ions of AlH2X, in the gas"], "method": {"structure": "The lowest form found of the neutral, a singlet, from starts that the learned potential OrbMol-v2 proposed. It was relaxed in ωB97X-D3(BJ), in PySCF.", "cross_section": "The binary-encounter-Bethe (BEB) model of Kim and Rudd (Phys. Rev. A 50, 3954), a formula with no fitted constant, on the binding and kinetic energies of Hartree–Fock orbitals from PySCF 2.15.1. Those are in def2-TZVP. The level with the largest share (98%) of the orbital that ωB97X-D3(BJ)'s ion lacks is moved to ωB97M-V's vertical ionisation energy, as is any that lies above that, and the others keep Hartree–Fock's energies, which are often too deep. The rates depend strongly on those levels, so they're rougher than the peak. It's the total over all the ions that a collision gives, but leaves out excitation followed by autoionisation. Orbitals of like energies are listed together. Atoms beyond Ne have that basis uncontracted, and SBKJC core potentials, after Huo and Kim (Chem. Phys. Lett. 319, 576). Ionisation from those cores is left out.", "on_G₀W₀'s_levels": "The same sum, on ωB97X-D3(BJ)'s orbitals in that basis, with their binding energies from PySCF's G₀W₀ (density-fitted, by analytic continuation), and with no level moved. Each estimates a band of the photoelectron spectrum, without spin–orbit coupling, though beyond about 20 eV a real band often breaks up into satellites. Levels that DFT puts deeper than 40 eV only keep DFT's energies, and are marked so. A level's make-up is Löwdin's, in the free atoms' orbitals.", "dipole_and_polarisability": "ωB97M-V without its VV10 term, in PySCF, with all electrons in x2c-TZVPPall and diffuse functions. The polarisability is the electronic part alone, from the dipole in small static fields."}, "checks_against_measurements": ["On 13 measured peak cross sections of main-group molecules (etchants, CO2 and halides of Si, Ga, Ge and Sn), BEB on Hartree–Fock's levels is off by a mean of 1.54 Å² (20.6%), and it misses the limits that were set beforehand (20% in values, 50% in their differences, and 85% of those with the right sign). Its mean signed error is -9.8%, and its largest is 3.71 Å². Its differences between related molecules are 38% off, and 10 of the 11 that are clearly not zero have the right sign. On those 13, BEB on G₀W₀'s levels is off by 22.7%, and misses the limits too. On 7 more (alcohols, oxides of nitrogen and C2H2), which are too few to judge, the two are off by 12.5% and 20.6%, or 16.1% and 19.5% with a rough value for SiMe4.", "The rates, and the cross sections away from the peak, aren't checked.", "On 240 measured photoelectron bands up to 20 eV, of 50 small closed-shell molecules with no metal (matched in order), G₀W₀ is off by a mean of 0.24 eV (1.6%) and at most 1.0 eV, which passes the limit of 3% that was set beforehand. On 58 measured first bands of closed shells, many with heavy atoms, G₀W₀ is off by a mean of 0.15 eV (1.3%) and at most 0.5 eV, which passes the limit of 3% that was set beforehand. Radicals' aren't checked.", "On 16 measured polarisabilities (of hydrides, halides, three metallocenes and OsO4), ωB97M-V is off by a mean of 0.31 Å³ (3.6%), which passes the limit of 6% that was set beforehand, as do its trends. It had no case like this one, so this counts as unchecked."], "vertical_ionisation_energy_eV": {"ωB97M-V": 9.74, "PBE0-D3(BJ)": 9.52, "r²SCAN-D4": 9.39, "B2GP-PLYP-D3(BJ)": 9.72, "CCSD(T)": 9.84}, "Hartree–Fock_orbitals_[binding_eV,kinetic_eV,electrons]": [[10.5, 25.7, 2, "moved to the ionisation energy"], [11.4, 13.5, 2], [12.9, 28.8, 2], [13.0, 33.1, 2], [13.7, 26.5, 2], [14.6, 16.7, 2], [14.9, 24.6, 2], [16.3, 25.1, 2], [17.0, 21.9, 2], [21.5, 32.5, 2], [24.9, 34.4, 2], [28.6, 34.2, 2], [305.2, 435.9, 6]], "BEB_cross_section_Å²": {"10 eV": 0.0402, "12 eV": 0.453, "15 eV": 1.75, "20 eV": 4.73, "30 eV": 8.76, "50 eV": 11.7, "70 eV": 12.2, "100 eV": 11.6, "200 eV": 8.88, "500 eV": 5.07, "1000 eV": 3.04}, "its_peak": {"eV": 68, "Å²": 12.2}, "BEB_rate_coefficient_for_Maxwellian_electrons_m³_per_s": {"kT = 2 eV": {"value": 2.9e-16, "with_the_methods'_highest_and_lowest_ionisation_energies": [2.8e-16, 3.3e-16]}, "kT = 3 eV": {"value": 2.5e-15, "with_the_methods'_highest_and_lowest_ionisation_energies": [2.4e-15, 2.7e-15]}, "kT = 5 eV": {"value": 1.7e-14, "with_the_methods'_highest_and_lowest_ionisation_energies": [1.6e-14, 1.7e-14]}, "kT = 10 eV": {"value": 8.7e-14, "with_the_methods'_highest_and_lowest_ionisation_energies": [8.7e-14, 8.9e-14]}}, "on_G₀W₀'s_levels": {"G₀W₀_levels_[binding_eV,kinetic_eV,electrons,make-up]": [[10.0, 26.3, 2, "57% C 2p, 25% H 1s"], [11.1, 13.8, 2, "67% H 1s, 29% Al 3p"], [12.3, 29.3, 2, "54% C 2p, 43% H 1s"], [12.3, 33.6, 2, "74% C 2p, 23% H 1s"], [13.1, 27.7, 2, "55% C 2p, 39% H 1s"], [13.9, 22.5, 2, "46% C 2p, 38% H 1s"], [14.1, 19.5, 2, "42% C 2p, 34% H 1s"], [15.3, 25.5, 2, "68% C 2p, 27% H 1s"], [15.9, 21.7, 2, "64% C 2p, 27% H 1s"], [19.4, 33.2, 2, "35% H 1s, 33% C 2s"], [22.0, 35.3, 2, "49% C 2s, 30% H 1s"], [24.9, 35.0, 2, "62% C 2s, 25% H 1s"], [279.3, 435.5, 6, "99% C 1s", "DFT's"]], "BEB_cross_section_Å²": {"12 eV": 0.429, "15 eV": 2.04, "20 eV": 5.32, "30 eV": 9.68, "50 eV": 12.7, "70 eV": 13.1, "100 eV": 12.4, "200 eV": 9.48, "500 eV": 5.39, "1000 eV": 3.22}, "its_peak": {"eV": 66, "Å²": 13.1}, "BEB_rate_coefficient_for_Maxwellian_electrons_m³_per_s": {"kT = 2 eV": 3e-16, "kT = 3 eV": 2.7e-15, "kT = 5 eV": 1.9e-14, "kT = 10 eV": 9.6e-14}, "agreement": "Its first level, at 10.05 eV, is 3% above ωB97M-V's vertical ionisation energy. Its peak is 8% above that on Hartree–Fock's levels, and its rate at kT = 3 eV is 11% above theirs."}, "in_ωB97M-V": {"dipole_moment_D": 0.99, "mean_polarisability_Å³": 10.1}, "atoms_in_ωB97X-D3(BJ)_Å": "Al 0.000 0.000 0.000; H -1.198 -0.514 0.911; H 0.546 -0.947 -1.157; C 3.115 0.873 0.687; C 2.268 1.820 -0.164; C 0.783 1.776 0.227; H 2.787 -0.177 0.565; H 3.033 1.123 1.758; H 4.181 0.909 0.414; H 2.382 1.545 -1.228; H 2.670 2.845 -0.073; H 0.650 2.122 1.269; H 0.201 2.489 -0.390", "run_times": ["ωB97X-D3(BJ) relaxations of a neutral species, with its vibrations, and its single points in four functionals and with spin–orbit coupling, and its ions at that structure, its Hartree–Fock orbitals and its dipole in small fields, in PySCF (13 atoms): 229 s on 4 vCPUs (AMD EPYC).", "ωB97X-D3(BJ) single points of a neutral and its cation, with the neutral's Hartree–Fock orbitals and G0W0 levels, in PySCF (13 atoms): 39 s on 4 vCPUs (AMD EPYC)."]}